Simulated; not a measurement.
{"guest": "Ta", "face": "Al₃Ta(110)", "about": "Ta in place of Al, from the face inwards. That bears on whether it gathers at the face of a growing film of Al3Ta, or is buried in it. The face was cut from the crystal with a = 3.85, c = 8.55 Å, with Al outermost.", "method": "Plane-wave PAW DFT in VASP 6.6.1, with its usual datasets at 450 eV. rev-vdW-DF2 made the structures, from the proposals of the learned potential PET-MAD. RPBE, BEEF-vdW and r²SCAN+rVV10 are single points on those, with all lengths scaled to each one's own lattice. The face is an ideal one, in a small cell with no other defect, and energies are electronic unless they say otherwise. The slab is Al42Ta12, 10.8 Å thick with its lowest 18 atoms held, in a cell of 0.70 nm² by 24.4 Å. Its k-mesh is 3×3 for structures and 4×4 shifted for energies, which are extrapolated from a Gaussian smearing of 0.2 eV, and have a dipole correction. The slab's runs have no spin, and each state was tested for a magnet from one start in rev-vdW-DF2. Against rev-vdW-DF2's, lengths are +0.9% in RPBE, +0.2% in BEEF-vdW, -0.5% in r²SCAN+rVV10. The guest is counted from solid Ta, and the atom that it replaces from solid Al, which needn't be in equilibrium with this compound.", "search": "One Al atom was replaced in each of 4 of its planes, which belong to 2 unlike sublattices. Energies are compared within each. At each site, PET-MAD relaxed 32 starts up to 1.5 Å off the site, and DFT the lowest one or two that stayed within 2.4 Å of it and left the other atoms on theirs. Any structure in which whole planes of the film had slid was set aside, even if lower, since these values are for the unfaulted film. The guest may be lower between the atoms, on top of the face, or where a neighbour has filled the site, none of which is sought here, and nor is any barrier.", "known_errors": ["Our check against measurements, mostly quoted ones, had only lone atoms in pure metals, with no halogen and only two on a lattice site. It added the interstitials' zero-point energies. For the deepest H's energy against the enthalpy of solution in the bulk, in 14 cases (H), rev-vdW-DF2 was off by a mean 0.11 eV (24% of their mean size), and by 21% in the changes between them, which met our mark. The first figure is 42% in RPBE, 52% in BEEF-vdW and 23% in r²SCAN+rVV10. For the face's state against the deepest, beside the enthalpy of segregation, in 15 cases (C, S, Si and H), rev-vdW-DF2 was off by a mean 0.29 eV (23% of their mean size), and by 56% in the changes between them, which missed our mark. The first figure is 25% in RPBE, 25% in BEEF-vdW and 30% in r²SCAN+rVV10. Those on a lattice site were off by 0.70 eV (50%) and 0.75 eV (79%), against measurements that we had marked beforehand as weak.", "In random samples, the differences between a case's states and tops moved by a mean 0.01 eV (1% of their mean size) and at most 0.10 eV, in 174 cases, with two more k-points each way in rev-vdW-DF2. Lone atoms' formation energies then moved by a mean 0.01 eV (1% of their mean size) and at most 0.14 eV, in 171 cases. The Bader charges' grid wasn't tested.", "Our DFT code, a second code with its own datasets, differed on the energies between states and tops by a mean 0.02 eV (1% of their mean size) and at most 0.14 eV, in 122 cases, and in r²SCAN+rVV10 by a mean 0.02 eV (1% of their mean size) and at most 0.15 eV, in 122 cases. It didn't repeat the formation energies.", "On lattice sites, a larger slab moved those differences in rev-vdW-DF2 by a mean 0.11 eV (13% of their mean size) and at most 0.53 eV, in 18 cases, and the formation energies by a mean 0.09 eV (5% of their mean size) and at most 0.59 eV, in 20 cases.", "Between the atoms, a larger slab moved those differences in rev-vdW-DF2 by a mean 0.08 eV (4% of their mean size) and at most 0.37 eV, in 9 cases, and the formation energies by a mean 0.05 eV (4% of their mean size) and at most 0.20 eV, in 9 cases.", "With three times the starts, on the same potential, 1 of 119 states and 1 of 15 tops were new or over 0.05 eV lower."], "sites": [{"site_under_the_outermost_atoms_Å": 0.0, "sublattice": "A", "the_guest_lies": "in the site", "formation_energy_eV": {"rev-vdW-DF2": 2.18, "RPBE": 1.99, "BEEF-vdW": 2.09, "r²SCAN+rVV10": 2.26, "range": "0.27 eV, 13% of their mean size", "signs": "agree"}, "energy_over_that_at_5.3_Å_eV": {"rev-vdW-DF2": 0.77, "RPBE": 0.69, "BEEF-vdW": 0.71, "r²SCAN+rVV10": 0.75, "range": "0.08 eV, 11% of their mean size", "signs": "agree"}, "in_rev-vdW-DF2": {"move_off_the_site_Å": 0.12, "height_over_the_clean_face's_outermost_atoms_Å": 0.12, "nearest_neighbours_Å": {"Al": [2.73, 2.73, 2.73, 2.79, 2.79], "Ta": [2.81, 2.81]}, "bader_charge_e": -0.58, "largest_move_of_a_film_atom_Å": 0.1, "it_and_its_neighbours_Å": "Ta 0.00 0.00 0.12; Al 0.03 2.73 0.10; Al -0.03 -2.73 0.10; Al 0.00 0.00 -2.61; Al 2.10 1.40 -1.07; Al -2.10 -1.40 -1.07; Ta 2.08 -1.31 -1.24; Ta -2.08 1.31 -1.24"}}, {"site_under_the_outermost_atoms_Å": 1.1, "sublattice": "B", "the_guest_lies": "in the site", "formation_energy_eV": {"rev-vdW-DF2": 0.9, "RPBE": 0.8, "BEEF-vdW": 0.88, "r²SCAN+rVV10": 0.93, "range": "0.13 eV, 15% of their mean size", "signs": "agree"}, "energy_over_that_at_4.0_Å_eV": {"rev-vdW-DF2": -0.02, "RPBE": -0.06, "BEEF-vdW": -0.05, "r²SCAN+rVV10": -0.06, "range": "0.04 eV, of values near zero", "signs": "too near zero to tell"}, "in_rev-vdW-DF2": {"move_off_the_site_Å": 0.17, "height_over_the_clean_face's_outermost_atoms_Å": -1.22, "nearest_neighbours_Å": {"Al": [2.77, 2.77, 2.77, 2.77, 2.89, 2.89, 2.89, 2.89], "Ta": [2.8, 2.8, 2.82]}, "bader_charge_e": -0.14, "largest_move_of_a_film_atom_Å": 0.09, "it_and_its_neighbours_Å": "Ta 0.00 0.00 -1.22; Al 2.07 1.35 0.05; Al 2.07 -1.35 0.05; Al -2.07 1.35 0.05; Al -2.07 -1.35 0.05; Ta 0.00 2.80 -1.24; Ta 0.00 -2.80 -1.24; Ta 0.00 0.00 -4.04; Al -2.12 1.38 -2.63; Al -2.12 -1.38 -2.63; Al 2.12 -1.38 -2.63; Al 2.12 1.38 -2.63"}}, {"site_under_the_outermost_atoms_Å": 4.0, "sublattice": "B", "the_guest_lies": "in the site", "formation_energy_eV": {"rev-vdW-DF2": 0.92, "RPBE": 0.86, "BEEF-vdW": 0.93, "r²SCAN+rVV10": 0.99, "range": "0.13 eV, 14% of their mean size", "signs": "agree"}, "in_rev-vdW-DF2": {"move_off_the_site_Å": 0.07, "height_over_the_clean_face's_outermost_atoms_Å": -3.9, "nearest_neighbours_Å": {"Ta": [2.77, 2.78, 2.78, 2.8], "Al": [2.84, 2.84, 2.84, 2.84, 2.9, 2.9, 2.9, 2.9]}, "bader_charge_e": -0.16, "largest_move_of_a_film_atom_Å": 0.14, "it_and_its_neighbours_Å": "Ta 0.00 0.00 -3.90; Ta 0.00 0.00 -1.12; Ta 0.00 -2.78 -3.97; Ta 0.00 2.78 -3.97; Ta 0.00 0.00 -6.70; Al 2.11 -1.37 -2.58; Al 2.11 1.38 -2.58; Al -2.11 -1.37 -2.58; Al -2.11 1.37 -2.58; Al 2.11 -1.37 -5.33; Al 2.11 1.37 -5.33; Al -2.11 1.37 -5.33; Al -2.11 -1.37 -5.33"}}, {"site_under_the_outermost_atoms_Å": 5.3, "sublattice": "A", "the_guest_lies": "in the site", "formation_energy_eV": {"rev-vdW-DF2": 1.41, "RPBE": 1.3, "BEEF-vdW": 1.39, "r²SCAN+rVV10": 1.51, "range": "0.21 eV, 15% of their mean size", "signs": "agree"}, "in_rev-vdW-DF2": {"move_off_the_site_Å": 0.05, "height_over_the_clean_face's_outermost_atoms_Å": -5.29, "nearest_neighbours_Å": {"Al": [2.76, 2.76, 2.76, 2.77, 2.86, 2.86, 2.87, 2.87], "Ta": [2.84, 2.84, 2.85, 2.85]}, "bader_charge_e": -0.27, "largest_move_of_a_film_atom_Å": 0.11, "it_and_its_neighbours_Å": "Ta 0.00 0.00 -5.29; Al 0.00 0.00 -2.53; Al 0.00 -2.76 -5.32; Al 0.00 2.76 -5.32; Al 0.00 0.00 -8.07; Ta 2.10 -1.35 -3.95; Ta -2.11 1.35 -3.95; Ta -2.11 -1.35 -6.64; Ta 2.10 1.35 -6.64; Al -2.11 -1.36 -3.93; Al 2.11 1.36 -3.93; Al -2.10 1.36 -6.69; Al 2.10 -1.36 -6.69"}}], "run_times": ["rev-vdW-DF2 single points on a crystal at several volumes in VASP, 3 runs (1 to 4 atoms): 364 to 444 s each on 16 vCPUs (AMD EPYC).", "RPBE single points on a crystal at several volumes in VASP, 3 runs (1 to 4 atoms): 19 to 73 s each on 16 vCPUs (AMD EPYC).", "BEEF-vdW single points on a crystal at several volumes in VASP, 3 runs (1 to 4 atoms): 347 to 571 s each on 16 vCPUs (AMD EPYC).", "r²SCAN+rVV10 single points on a crystal at several volumes in VASP, 3 runs (1 to 4 atoms): 97 to 232 s each on 16 vCPUs (AMD EPYC).", "a search with the learned potential PET-MAD, 5 runs (54 atoms): 36 to 57 s each on 16 vCPUs (AMD EPYC).", "rev-vdW-DF2 relaxation of a slab in VASP, with the learned potential PET-MAD choosing the steps, 6 runs (54 atoms): 295 to 550 s each on 16 vCPUs (AMD EPYC, Intel Xeon).", "rev-vdW-DF2 single point on a slab in VASP, with Bader's charges by critic2, 5 runs (54 atoms): 320 to 470 s each on 16 vCPUs (AMD EPYC, Intel Xeon).", "RPBE, BEEF-vdW and r²SCAN+rVV10 single points on a slab in VASP, 5 runs (54 atoms): 947 to 1,902 s each on 16 vCPUs (AMD EPYC, Intel Xeon).", "rev-vdW-DF2 test for spin in VASP, 5 runs (54 atoms): 771 to 4,843 s each on 16 vCPUs (AMD EPYC, Intel Xeon)."]}